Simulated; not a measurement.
{"material": "amorphous Nb₀.₈Y₀.₂O₂.₃ on Ga₂AsSb", "family": "amorphous insulators on silicon, germanium and other cubic channels", "design": {"channel": "Ga2AsSb", "host": "Nb", "guest": "Y", "share": 0.2, "nitrogen": 0}, "what": "one cell of amorphous Nb₀.₈Y₀.₂O₂.₃", "formula": "Nb24Y6O69", "method": "Quenched from the melt with the learned potential PET-MAD, which also gave the vibrations, and relaxed with its cell in r²SCAN (our DFT code). The gap with vibrations is from one snapshot, so its difference from the gap at rest is noisy. A gap is at Γ. It passes over one filled level for every 20 anions, and up to as many empty ones that are spread over fewer than ten atoms. Our DFT code is version 0.2.0, and VASP is version 6.6.1, in our patched build r10. PET-MAD gives forces in two ways, as the gradient of its energy and by a quicker direct prediction, which needn't agree with it. This cell was quenched with the gradient, and the glasses in the method's own check against measurements with the direct forces. The optical permittivity is from r²SCAN in VASP.", "check_against_measurements": {"summary": "This method failed its check, against internal photoemission from one group on 12 channels and photoemission from seven groups on silicon. Between channels, a change in the insulator's conduction edge over the channel's valence edge was 0.68 eV off (root mean square), where 0.5 was allowed and predicting no change gives 0.70. A change of insulator was 0.69 eV off for electrons, against 0.64, and 0.87 for holes, against 0.92. Without silica, both were about twice as far off as predicting no change. Against internal photoemission, the conduction edges of insulators other than silica lay 0.5 eV too low on silicon, on average, and 0.5 eV too high on germanium. Barriers for holes were 0.7 eV too high on average, and Al₂O₃'s and HfO₂'s on silicon 0.9 to 2.3 eV too high. Nine of the alloy channels weren't compared, SiGe among them. The channel's gap, which the barrier for electrons subtracts, is unchecked, as are the density, the permittivity and the bonds.", "properties": {}}, "caveats": ["By our own rule, a cell is partly crystallised if its cations' strongest Bragg peak is over half a perfect crystal's. Glassy ones have 0.15 to 0.4 of it, and some lie between.", "The hybrid's gaps of these glasses can miss those of real films by about 2 eV either way. Silica's is 9.9 eV against a measured 8.9 (Afanas'ev and Stesmans, 2000)."], "quench_ps": 13.8, "partly_crystallised": false, "density_g_cm3": 4.173, "optical_permittivity_zz": 4.176, "gap_ev": {"r2scan": 3.459, "hse06": 4.483, "dielectric_dependent_pbe0": 5.151, "dielectric_dependent_pbe0_with_vibrations": 4.986}, "cations": {"Nb": {"anions_around": 5.417, "median_bond_angstrom": 1.939}, "Y": {"anions_around": 6.833, "median_bond_angstrom": 2.288}}, "largest_force_left_ev_angstrom": 0.036, "structure_from_learned_potential": {"lattice_angstrom": [[11.569, 0.0, 0.0], [0.0, 11.569, 0.0], [0.0, 0.0, 11.569]], "sites_fractional": [["O", 0.1205, 0.0672, 0.8447], ["Nb", 0.6574, 0.7115, 0.8704], ["Nb", 0.5351, 0.8925, 0.6763], ["O", 0.8054, 0.744, 0.4924], ["O", 0.1391, 0.9628, 0.0556], ["O", 0.4493, 0.9309, 0.5509], ["O", 0.6206, 0.5395, 0.9675], ["Nb", 0.3567, 0.9325, 0.4016], ["O", 0.5001, 0.9659, 0.0703], ["O", 0.2821, 0.1452, 0.7036], ["Nb", 0.2826, 0.2181, 0.5581], ["O", 0.3754, 0.1501, 0.1886], ["O", 0.999, 0.7618, 0.8974], ["O", 0.0419, 0.3962, 0.33], ["O", 0.7949, 0.6444, 0.7926], ["Nb", 0.3465, 0.7349, 0.8359], ["O", 0.8915, 0.204, 0.8991], ["O", 0.0392, 0.4953, 0.8519], ["Nb", 0.0727, 0.9162, 0.9131], ["O", 0.4866, 0.6948, 0.9242], ["O", 0.6047, 0.5053, 0.1971], ["Nb", 0.9355, 0.6615, 0.4717], ["O", 0.7916, 0.2267, 0.1085], ["O", 0.8567, 0.4345, 0.2073], ["Y", 0.2435, 0.7036, 0.5357], ["O", 0.2345, 0.5422, 0.4316], ["O", 0.7823, 0.6958, 0.0024], ["O", 0.8443, 0.4485, 0.9417], ["Nb", 0.9027, 0.6354, 0.9176], ["O", 0.4215, 0.3015, 0.5665], ["Nb", 0.9946, 0.5211, 0.2038], ["O", 0.1735, 0.3578, 0.6443], ["O", 0.9659, 0.6418, 0.3112], ["O", 0.3669, 0.3789, 0.2764], ["O", 0.6015, 0.3214, 0.7801], ["O", 0.5967, 0.7439, 0.7177], ["O", 0.3046, 0.5691, 0.8428], ["Nb", 0.9728, 0.347, 0.932], ["O", 0.2225, 0.8146, 0.8919], ["O", 0.1005, 0.2801, 0.8401], ["O", 0.0552, 0.7546, 0.5259], ["Y", 0.7167, 0.3999, 0.0813], ["Nb", 0.1802, 0.4681, 0.7665], ["O", 0.4128, 0.1243, 0.9001], ["O", 0.9244, 0.9735, 0.9525], ["Nb", 0.531, 0.0124, 0.9196], ["Nb", 0.2152, 0.0765, 0.1592], ["O", 0.6803, 0.9157, 0.5836], ["Nb", 0.5571, 0.3716, 0.6292], ["O", 0.1906, 0.2966, 0.4401], ["O", 0.0783, 0.1114, 0.5928], ["Nb", 0.2159, 0.4282, 0.3297], ["O", 0.3231, 0.1024, 0.4616], ["O", 0.3986, 0.5254, 0.0643], ["Y", 0.9423, 0.2466, 0.2345], ["O", 0.0223, 0.3445, 0.0802], ["O", 0.9251, 0.2819, 0.6817], ["O", 0.6994, 0.8511, 0.3219], ["O", 0.5289, 0.3168, 0.0646], ["O", 0.1648, 0.5863, 0.6686], ["Y", 0.7236, 0.1673, 0.7695], ["Nb", 0.7664, 0.9184, 0.4537], ["O", 0.6582, 0.2005, 0.5893], ["Y", 0.0121, 0.3495, 0.523], ["O", 0.6688, 0.1013, 0.9423], ["Nb", 0.2618, 0.1894, 0.8661], ["O", 0.358, 0.7485, 0.6791], ["Nb", 0.5279, 0.5999, 0.0983], ["Nb", 0.9985, 0.1505, 0.7395], ["O", 0.2265, 0.1763, 0.0228], ["Nb", 0.0654, 0.9396, 0.5712], ["Nb", 0.8247, 0.0706, 0.0532], ["Nb", 0.703, 0.236, 0.4397], ["O", 0.7303, 0.0732, 0.4052], ["O", 0.1234, 0.1671, 0.2413], ["O", 0.5876, 0.0317, 0.7479], ["O", 0.9307, 0.0684, 0.1666], ["Nb", 0.4695, 0.275, 0.2062], ["O", 0.8758, 0.0578, 0.7216], ["O", 0.9385, 0.5201, 0.5395], ["Y", 0.4621, 0.4501, 0.8838], ["O", 0.4406, 0.896, 0.8233], ["O", 0.0586, 0.8986, 0.7202], ["O", 0.9838, 0.5936, 0.065], ["O", 0.5946, 0.2488, 0.3092], ["Nb", 0.5902, 0.8994, 0.2032], ["O", 0.2121, 0.907, 0.5151], ["O", 0.4942, 0.4991, 0.6947], ["O", 0.4959, 0.9696, 0.3127], ["O", 0.6539, 0.8624, 0.9081], ["O", 0.1647, 0.5111, 0.1992], ["O", 0.3084, 0.3452, 0.8427], ["O", 0.5348, 0.7533, 0.1667], ["O", 0.6522, 0.3967, 0.4998], ["O", 0.2611, 0.9616, 0.2696], ["O", 0.9292, 0.9459, 0.4758], ["O", 0.7201, 0.9715, 0.1289], ["O", 0.8592, 0.2681, 0.4163], ["O", 0.3561, 0.7769, 0.399]]}, "structure_after_r2scan": {"lattice_angstrom": [[11.489, -0.025, 0.04], [-0.025, 11.425, -0.08], [0.04, -0.08, 11.724]], "sites_fractional": [["O", 0.1222, 0.0725, 0.8463], ["Nb", 0.6595, 0.7087, 0.8773], ["Nb", 0.5312, 0.8866, 0.6746], ["O", 0.7985, 0.7381, 0.4854], ["O", 0.1413, 0.9635, 0.0509], ["O", 0.4465, 0.9264, 0.5496], ["O", 0.6213, 0.5399, 0.975], ["Nb", 0.3538, 0.933, 0.4007], ["O", 0.4967, 0.9687, 0.071], ["O", 0.2841, 0.1454, 0.7044], ["Nb", 0.2817, 0.218, 0.5619], ["O", 0.3774, 0.1534, 0.1882], ["O", 0.0028, 0.7601, 0.8943], ["O", 0.0434, 0.3948, 0.3289], ["O", 0.7967, 0.6387, 0.7958], ["Nb", 0.3493, 0.7341, 0.833], ["O", 0.8957, 0.2011, 0.8959], ["O", 0.0375, 0.4973, 0.8579], ["Nb", 0.0751, 0.917, 0.9106], ["O", 0.4859, 0.6872, 0.9227], ["O", 0.5922, 0.5042, 0.1991], ["Nb", 0.9325, 0.658, 0.4721], ["O", 0.7989, 0.2323, 0.1001], ["O", 0.8581, 0.4374, 0.2111], ["Y", 0.2403, 0.7041, 0.5398], ["O", 0.2293, 0.5421, 0.437], ["O", 0.7841, 0.6985, 0.9991], ["O", 0.8439, 0.4484, 0.9456], ["Nb", 0.9071, 0.6318, 0.9152], ["O", 0.4224, 0.3029, 0.5688], ["Nb", 0.9985, 0.5252, 0.2031], ["O", 0.1747, 0.3544, 0.6445], ["O", 0.9727, 0.6442, 0.3154], ["O", 0.3687, 0.3838, 0.2763], ["O", 0.6008, 0.3209, 0.7797], ["O", 0.6025, 0.7447, 0.725], ["O", 0.3058, 0.5665, 0.8391], ["Nb", 0.973, 0.3466, 0.9371], ["O", 0.2234, 0.8127, 0.8878], ["O", 0.1018, 0.2878, 0.84], ["O", 0.0486, 0.7525, 0.5367], ["Y", 0.7176, 0.4056, 0.0878], ["Nb", 0.1797, 0.4647, 0.7694], ["O", 0.4126, 0.1211, 0.8992], ["O", 0.925, 0.9726, 0.948], ["Nb", 0.5328, 0.0083, 0.922], ["Nb", 0.2183, 0.0781, 0.1582], ["O", 0.6748, 0.9109, 0.5796], ["Nb", 0.5606, 0.372, 0.6288], ["O", 0.1933, 0.2961, 0.4406], ["O", 0.0799, 0.1147, 0.5916], ["Nb", 0.2164, 0.4279, 0.3321], ["O", 0.3225, 0.0999, 0.4653], ["O", 0.3918, 0.5218, 0.0598], ["Y", 0.9435, 0.2486, 0.2327], ["O", 0.0266, 0.3496, 0.082], ["O", 0.9268, 0.2843, 0.6828], ["O", 0.7003, 0.8494, 0.3142], ["O", 0.5335, 0.315, 0.0644], ["O", 0.1629, 0.5832, 0.6729], ["Y", 0.7205, 0.1646, 0.7649], ["Nb", 0.7614, 0.9134, 0.4505], ["O", 0.6589, 0.2036, 0.5884], ["Y", 0.013, 0.3453, 0.521], ["O", 0.6708, 0.1, 0.9386], ["Nb", 0.2636, 0.1876, 0.8676], ["O", 0.3649, 0.7477, 0.677], ["Nb", 0.519, 0.5994, 0.0996], ["Nb", 0.9991, 0.1523, 0.7386], ["O", 0.2276, 0.1792, 0.0232], ["Nb", 0.0603, 0.9392, 0.5725], ["Nb", 0.8262, 0.0725, 0.049], ["Nb", 0.7026, 0.2367, 0.4379], ["O", 0.7251, 0.0709, 0.4074], ["O", 0.1254, 0.1696, 0.2398], ["O", 0.586, 0.0265, 0.7479], ["O", 0.9327, 0.0679, 0.1604], ["Nb", 0.4735, 0.2799, 0.2051], ["O", 0.8767, 0.0567, 0.7159], ["O", 0.933, 0.5146, 0.5359], ["Y", 0.4668, 0.4495, 0.8812], ["O", 0.4402, 0.8919, 0.8262], ["O", 0.0611, 0.9051, 0.722], ["O", 0.9803, 0.5997, 0.0689], ["O", 0.6013, 0.2515, 0.3036], ["Nb", 0.5887, 0.903, 0.2024], ["O", 0.2057, 0.9084, 0.5124], ["O", 0.5012, 0.5019, 0.6969], ["O", 0.4957, 0.9713, 0.3144], ["O", 0.6495, 0.8617, 0.9175], ["O", 0.1675, 0.5136, 0.2033], ["O", 0.3107, 0.3449, 0.8418], ["O", 0.5275, 0.7563, 0.1654], ["O", 0.6523, 0.3976, 0.4968], ["O", 0.2612, 0.9632, 0.2679], ["O", 0.924, 0.9446, 0.4774], ["O", 0.7164, 0.9823, 0.1306], ["O", 0.8603, 0.2651, 0.4145], ["O", 0.3487, 0.7754, 0.3988]]}, "run_times": ["r²SCAN and HSE06 on the channel's crystal in our DFT code (8 atoms): 91 s on 16 vCPUs (AMD EPYC).", "melt and quench of the insulator on the channel with PET-MAD, 10 runs (232 atoms): 1,134 to 1,478 s each on 16 vCPUs (AMD EPYC).", "r²SCAN relaxation of the stack in our DFT code, 10 runs (232 atoms): 359 to 1,336 s each on 16 vCPUs (AMD EPYC, Intel Xeon).", "melt, quench and vibrations of the glass with PET-MAD, on its energy's gradient, 6 runs (99 atoms): 3,350 to 3,581 s each on 4 vCPUs (AMD EPYC).", "r²SCAN relaxation of the glass in our DFT code, 6 runs (99 atoms): 157 to 786 s each on 16 vCPUs (AMD EPYC, Intel Xeon).", "levels of the glass in our DFT code, once with HSE06 and twice with dielectric-dependent PBE0, 6 runs (99 atoms): 423 to 667 s each on 16 vCPUs (Intel Xeon)."]}